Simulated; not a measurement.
{"formula": "CuInSn2Se5", "space_group": "Cmc2_1", "property": "electric field gradients and quadrupole couplings", "method": {"name": "r²SCAN+rVV10", "program": "dft", "known_error": "In our tests on 74 crystals, 83 quadrupole couplings of various elements lay typically 10% from the measured ones, and within 25% four times in five, though small ones can be far off."}, "notes": ["The gradients are for atoms at rest. Vzz is the tensor's principal value of largest size. A coupling is the size of eQVzz/h, for the isotope's tabulated quadrupole moment Q (Stone, IAEA, INDC(NDS)-0833, 2021). A site's number counts its element's sites in the structure's order.", "Spin–orbit coupling is left out, which can move the gradients at and beside In and Sn. In our tests it moved some heavy elements' by next to nothing, and Bi's in Bi₂Se₃ by over half."], "structure": {"cell": {"a": 3.802, "b": 18.864, "c": 12.8}, "sites": [["Cu", "4a", 0, 0.0623, 0], ["In", "4a", 0, 0.2797, 0.4377], ["Sn", "4a", 0, 0.3946, 0.8027], ["Sn", "4a", 0, 0.4055, 0.2215], ["Se", "4a", 0, -0.0014, 0.1609], ["Se", "4a", 0, 0.1406, 0.4478], ["Se", "4a", 0, 0.1795, 0.0674], ["Se", "4a", 0, 0.1992, 0.7695], ["Se", "4a", 0, 0.4728, 0.4041]], "relaxed_in": "r²SCAN+rVV10", "starting_structure": "a calculated one from the Alexandria database"}, "values": {"sites": {"Cu": {"Vzz_1e21_V_per_m2": -4.52, "asymmetry": 0.26, "Vzz_axis": "at 76° to its shortest bond (to Se)", "isotope": "63Cu", "quadrupole_coupling_size_MHz": 24.0, "highest_NQR_line_MHz": 12.1}, "In": {"Vzz_1e21_V_per_m2": 7.09, "asymmetry": 0.27, "isotope": "115In", "quadrupole_coupling_size_MHz": 132, "highest_NQR_line_MHz": 21.9}, "Sn1": {"Vzz_1e21_V_per_m2": -10.7, "asymmetry": 0.7}, "Sn2": {"Vzz_1e21_V_per_m2": 3.02, "asymmetry": 0.15}, "Se1": {"Vzz_1e21_V_per_m2": -20.3, "asymmetry": 0.3}, "Se2": {"Vzz_1e21_V_per_m2": 6.97, "asymmetry": 0.29}, "Se3": {"Vzz_1e21_V_per_m2": -14.2, "asymmetry": 0.64}, "Se4": {"Vzz_1e21_V_per_m2": -24.7, "asymmetry": 0.09}, "Se5": {"Vzz_1e21_V_per_m2": 6.28, "asymmetry": 0.47}}}, "ground_state": {"method": "r²SCAN+rVV10", "program": "dft", "energy_above_hull_meV_per_atom": 109, "magnetic_order": "none"}, "notes_on_the_results": {"notes": ["By Löwdin's projections, Cu's d orbitals hold 9.69 electrons, and dxy + dx²−y² − (dxz + dyz)/2 − dz² is −0.07, with z along the axis of Vzz. These counts move charge from anions to cations, so they compare only between sites with like neighbours, and to about 0.03 electron. A positive imbalance makes Vzz more positive, but uneven p orbitals, which aren't counted, often outweigh it.", "At In, Sn1, Sn2, Se1, Se2, Se3, Se4 and Se5, a coarser mesh of k-points may change the gradient by up to a quarter, or by 0.04 × 10²¹ V/m² where it is small."]}, "run_times": {"this_property": ["r²SCAN+rVV10 single point with electric field gradients, 2 runs (18 atoms): 1.7 min (240 k-points) and 1.9 min (540 k-points) on 16 vCPUs (Intel Xeon).", "r²SCAN+rVV10 single point (18 atoms, 240 k-points): 1.7 min on 16 vCPUs (Intel Xeon).", "Together these used 84 vCPU-minutes."]}}